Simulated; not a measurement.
{"formula": "Fe2OF3", "space_group": "Pmn2_1", "property": "magnetic ordering temperature, exchange couplings and magnons", "method": {"name": "r²SCAN+U (U = 2.5 eV on Fe) fit to collinear orders' energies, with a classical Monte Carlo", "program": "The DFT code and UppASD 6.0.2", "known_error": "On oxides and fluorides with a U it was mostly too low, and came within a quarter of the measured ordering temperature for 7 of 9 in our first test but only 1 of 11 in a second, where it gave 0.1 to 2 times the measured one, and it was far too high for a ferromagnetic iodide."}, "notes": ["These values belong to the calculated collinear order, which may well not be the real one, and another order would have others.", "The couplings are from the energies of collinear orders, with the relaxed crystal held. 15 runs were made, in cells of up to 24 atoms. The k-meshes have 32 to 64 points. The order's distortion, which is averaged out of the structure, is left out of these runs too. It lowers the calculated order, so the model can understate that order's stability and its ordering temperature.", "The model leaves out anisotropy, which can hold a collinear order against a small gain.", "The Curie–Weiss temperature is much rougher than an ordering temperature, and can have the wrong sign where couplings compete.", "A coupling's neighbours are the number of such pairs that an atom of its first site has, on average.", "With a U the couplings and magnons may still be too strong. Classical spins order too low, which can hide that in the temperature.", "An element's sites are numbered as they come in the structure.", "The remaining notes are on the crystal's structure and ground state.", "In our tests on five chlorides and bromides, the gap in r²SCAN with a U was up to 1.5 eV too narrow. We have tested no fluoride, whose gap may be several eV too narrow.", "r²SCAN+U can choose the wrong magnetic order, or give one to a crystal that really has none."], "caution": "Some of these results are doubtful; see the notes after them.", "structure": {"cell": {"a": 3.117, "b": 9.453, "c": 4.742}, "sites": [["Fe", "2a", 0, 0.1307, 0], ["Fe", "2a", 0, 0.6403, 0.0568], ["O", "2a", 0, 0.2819, 0.7113], ["F", "2a", 0, 0.4742, 0.3235], ["F", "2a", 0, 0.7626, 0.7217], ["F", "2a", 0, 0.9841, 0.3059]], "relaxed_in": "r²SCAN+U (U = 2.5 eV on Fe)", "starting_structure": "a calculated one from the Alexandria database"}, "values": {"neel_temperature_K": null, "mean_field_temperature_K": null, "curie_weiss_temperature_K": -696, "model_keeps_the_order": false, "magnon_bandwidth_meV": null, "mean_spins_with_what_they_induce_μB": {"Fe1": 4.0, "Fe2": 5.0}, "chief_couplings": [{"pair": "Fe1–Fe1", "distance_Å": 3.12, "neighbours": 2, "spins": "opposed", "J_meV": -1.5}, {"pair": "Fe1–Fe1", "distance_Å": 3.76, "neighbours": 4, "spins": "half opposed", "J_meV": -2.8}, {"pair": "Fe2–Fe2", "distance_Å": 3.12, "neighbours": 2, "spins": "opposed", "J_meV": -59.3}, {"pair": "Fe2–Fe2", "distance_Å": 3.88, "neighbours": 4, "spins": "half opposed", "J_meV": -6.2}, {"pair": "Fe1–Fe2", "distance_Å": 3.4, "neighbours": 2, "spins": "half opposed", "J_meV": -36.7}, {"pair": "Fe1–Fe2", "distance_Å": 3.75, "neighbours": 2, "spins": "half opposed", "J_meV": -6.9}, {"pair": "Fe1–Fe2", "distance_Å": 4.64, "neighbours": 1, "spins": "parallel", "J_meV": -1.9}]}, "ground_state": {"method": "r²SCAN+U", "program": "dft", "energy_above_hull_meV_per_atom": 32, "magnetic_order": "antiferromagnetic"}, "notes_on_the_results": {"notes": ["They are fitted to E = −Σ J e·e over pairs of unit vectors, so a positive J favours parallel spins. There are 7 couplings, out to 4.6 Å, which take in those of longer bonds. The model lacks a coupling between spins two steps apart along a row of neighbours, at 6.2 Å, which no order in a merely doubled cell can show. The fit misses the energies by 0.53 meV per spin, where those energies span 120 meV per spin.", "All of one atom's couplings add up to: Fe1 +1.21, Fe2 +117 meV. In such a sum each counts as positive where it favours this order. In the model, parallel spins lie 113 meV per spin above this order, with the structure held.", "Cooled in UppASD, the model ends in a spiral or canted state, 12 meV per spin below this order. That gain is 28.5% of the cooled state's energy. In that state the Fe1–Fe2 pairs at 3.40 Å that are parallel in this order have a mean cosine of −0.40, and the Fe1–Fe2 pairs at 3.40 Å that are opposed in this order have a mean cosine of −0.40.", "In a classical Monte Carlo (UppASD) the cooled state orders at 62 K, against 461 K in mean field. Since that state isn't the collinear order that was calculated, neither of its temperatures is given as a value. Many other orders have almost the same energy, and the order in which the simulated sample began may only be frozen in, so the Monte Carlo's figure is an upper bound.", "With the same couplings, quantum spins that all had one S would have mean-field and Curie–Weiss temperatures (S + 1)/S times as large as these classical ones. But the model's moments differ in size, and if the real spins do too, no such factor holds.", "The remaining notes are on the crystal's structure and ground state.", "In its magnetic order, a distortion strains the crystal by up to 0.5% and shifts atoms by up to 0.04 Å, which is averaged out in the structure that is given."]}, "run_times": {"this_property": ["r²SCAN+U single point, 14 runs (spin-polarised): from 35 s (12 atoms, 64 k-points) to 2.6 min (24 atoms, 32 k-points) on 4 vCPUs (Intel Xeon), summing to 19 min.", "r²SCAN+U single point (24 atoms, 36 k-points, spin-polarised): 14 s on 16 vCPUs (AMD EPYC).", "UppASD, classical Heisenberg Monte Carlo temperature scan with the model's ground state (8 spins and 44 couplings per cell, supercells of some thousands of spins): 31 s on 16 vCPUs (AMD EPYC).", "Together these used 88 vCPU-minutes."]}}